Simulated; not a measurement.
{"formula": "Sc2RhIr", "space_group": "P4/mmm", "property": "relaxed structure and formation energy", "method": {"name": "r²SCAN", "program": "our DFT code", "known_error": "On alloys and other crystals with few anions or none in our tests, it missed measured formation enthalpies by 0.05 eV per atom and volumes by 1.5% on average. Its competing phases and elements may have used any of our builds. Put on one zero, their energies agreed within 0.13 meV per atom in nine of ten, but about one magnetic run in fifty ended in another state."}, "notes": ["A learned potential took the relaxation's first steps, and DFT finished it. No distortion of lower symmetry was looked for, except any that an order of spins or orbitals brings, so the crystal may be unstable against one.", "The values with spin–orbit coupling rest on a further run, with no atom moved. All the others leave it out. In our tests on six compounds, our DFT code and VASP differed by 0.01 eV per atom on average in the coupling's effect on the formation energy.", "The hull is built from a list of measured and predicted phases of these elements, in the same method. Most of those were relaxed by a learned potential and then loosely by DFT, which in a few left the potential's cell as it was.", "In our tests the cohesive energies of 22 transition metals missed by 0.4 eV per atom on average, and a compound carries its elements' errors in proportion.", "The states at the Fermi level are averaged over about 0.1 eV.", "The formation energy is relative to hcp Sc (ferromagnetic in r²SCAN, unlike the real metal; the moments lower that metal by about 40 meV per Sc atom), fcc Rh and fcc Ir."], "structure": {"cell": {"a": 3.208, "c": 6.432}, "sites": [["Sc", "2g", 0, 0, 0.2494], ["Rh", "1c", 0.5, 0.5, 0], ["Ir", "1d", 0.5, 0.5, 0.5]], "relaxed_in": "r²SCAN", "before_relaxation": {"source": "a calculated one from the Open Quantum Materials Database", "space_group": "P4/mmm", "cell": {"a": 3.214, "c": 6.48}, "sites": [["Sc", "2g", 0, 0, 0.2495], ["Rh", "1c", 0.5, 0.5, 0], ["Ir", "1d", 0.5, 0.5, 0.5]]}}, "values": {"formation_energy_eV_per_atom": -1.102, "energy_above_hull_meV_per_atom": 11, "cohesive_energy_eV_per_atom": 6.26, "band_gap_eV": 0.0, "states_at_fermi_level_per_eV_per_atom": 0.25, "unenhanced_sommerfeld_coefficient_mJ_per_K2_per_mol_of_atoms": 0.59, "density_g_per_cm3": 9.66, "volume_Å3_per_atom": 16.55, "magnetic_order": "none", "formation_energy_with_spin_orbit_eV_per_atom": -1.091, "band_gap_with_spin_orbit_eV": 0.0, "states_at_fermi_level_with_spin_orbit_per_eV_per_atom": 0.24, "dimensions_of_bonding": 3, "is_polar": false, "nearest_neighbours_Å": {"Sc–Ir": 2.78, "Sc–Rh": 2.78}, "neighbours": {"Sc": "4 Rh at 2.78 Å, 4 Ir at 2.78 Å and 6 Sc (5 at 3.21 and 1 at 3.22 Å)", "Rh": "8 Sc at 2.78 Å, 4 Rh at 3.21 Å and 2 Ir at 3.22 Å", "Ir": "8 Sc at 2.78 Å, 4 Ir at 3.21 Å and 2 Rh at 3.22 Å"}, "lowest_mixture_of_other_formulas": [{"formula": "Sc3Rh2Ir", "space_group": "P-3m1", "share_of_atoms": 0.5, "formation_energy_eV_per_atom": -1.099, "structure_is_from": "Alexandria"}, {"formula": "Sc3RhIr2", "space_group": "P-3m1", "share_of_atoms": 0.5, "formation_energy_eV_per_atom": -1.114, "structure_is_from": "Alexandria"}], "energy_above_that_mixture_meV_per_atom": 5}, "notes_on_the_results": {"notes": ["The crystal lies 11 meV per atom above another structure of this formula, one from the Materials Project in space group Fm-3m. That structure has a formation energy of −1.112 eV per atom and 16.6 Å³ per atom, and is listed with 4 atoms in its primitive cell. On its own mesh of k-points, that structure's gap is zero in r²SCAN.", "No lower state came from starting with parallel spins.", "It has no gap, as the valence and conduction bands overlap, by at least 0.64 eV.", "With spin–orbit coupling it has no gap, as the valence and conduction bands overlap by at least 0.57 eV. Without it there is none, as they overlap by at least 0.64 eV. The two overlaps come from different k-points, so a change in them needn't all be the coupling's."]}, "run_times": {"relaxation_and_ground_state": ["The learned potential PET-MAD, first guess at the structure, which DFT may not use (4 atoms): 15 s on 4 vCPUs (AMD EPYC).", "Our DFT code, r²SCAN single point, 4 runs (4 atoms): from 6 s (486 k-points, light settings) to 10 s (486 k-points, spin-polarised, light settings) on 4 vCPUs (Intel Xeon), summing to 34 s.", "Our DFT code, r²SCAN relaxation (4 atoms, 512 k-points, 5 steps): 10 s on 4 vCPUs (Intel Xeon).", "Our DFT code, r²SCAN relaxation (4 atoms, 3,150 k-points, 6 steps): 11 s on 16 vCPUs (AMD EPYC).", "Our DFT code, r²SCAN single point with band energies, 3 runs (4 atoms, 648 k-points): from 11 s (bands at 288 k-points) to 13 s (bands at 37 k-points) on 4 vCPUs (Intel Xeon), summing to 36 s.", "Our DFT code, r²SCAN single point with band energies (4 atoms, 648 k-points, bands at 931 k-points): 5 s on 16 vCPUs (AMD EPYC).", "Our DFT code, r²SCAN single point with density of states (4 atoms, 1,944 k-points): 23 s on 4 vCPUs (Intel Xeon).", "Our DFT code, r²SCAN+SOC single point with density of states (4 atoms, 1,944 k-points): 9 s on 16 vCPUs (AMD EPYC).", "Our DFT code, r²SCAN+SOC single point with band energies (4 atoms, 1,944 k-points, bands at 14 k-points): 9 s on 16 vCPUs (Intel Xeon).", "Together these used 17 vCPU-minutes."]}}